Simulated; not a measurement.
{"formula": "CsF", "space_group": "Fm-3m", "property": "a first look at the mean thermal expansion and, from orthorhombic up, each axis's", "method": {"name": "quasi-harmonic phonons in a learned potential, starting from the crystal as relaxed in r²SCAN", "program": "the learned potential PET-OMat", "settings": {"potential": "PET-OMat"}, "run_in": "PET-OMat", "by_quantity": ["bulk modulus: PET-OMat, Reuss's bound at 300 K, on a structure that the potential relaxed and DFT didn't", "Grüneisen parameter, linear thermal expansion: PET-OMat, quasi-harmonic to first order, on a structure that the potential relaxed and DFT didn't, at 300 K", "heat capacity: PET-OMat, quasi-harmonic to first order, at constant pressure, on a structure that the potential relaxed and DFT didn't, at 300 K"], "in_general": "The potential, not DFT, relaxes the crystal, whose phonons are calculated with it pulled and pushed. Grüneisen's relation gives the expansion, at the volume of 0 K. A potential's phonons can change erratically with strain. Which axis expands most is often wrong. The potential gives the forces and stresses. Our own scripts relax the crystal and take its compliance and force constants by finite differences, phonopy interpolates those, and the scripts sum over the modes.", "caveats": ["This first-order formula was chosen here over the full quasi-harmonic one because it matched measured expansions better, and this crystal may have been among those compared."]}, "notes": ["Thermal expansion, quasi-harmonic to first order, in the learned potential PET-OMat, which learned PBE. The potential itself relaxed the crystal, to 28.51 Å³ per atom, and every value here is for that structure, which DFT didn't relax. The phonons are on a dense mesh, with the crystal pulled and pushed a little. It leaves out electrons, spins, defects, melting and other changes of phase, and any anharmonicity beyond the modes' shift with strain."], "structure": {"cell": {"a": 6.012}, "sites": [["Cs", "4a", 0, 0, 0], ["F", "4b", 0.5, 0.5, 0.5]], "relaxed_in": "r²SCAN", "starting_structure": "a measured one from the Crystallography Open Database"}, "values": {"mean_linear_thermal_expansion_at_300_K_by_a_learned_potential_in_10⁻⁶/K": 43.3, "mean_linear_thermal_expansion_from_300_to_1000_K_by_a_learned_potential_in_10⁻⁶/K": null, "mean_Grüneisen_parameter_at_300_K_by_a_learned_potential": 1.88, "thermal_pressure_coefficient_at_300_K_by_a_learned_potential_in_MPa/K": 2.63, "Reuss_bulk_modulus_at_300_K_by_a_learned_potential_in_GPa": "17.4 (and 21.1 at 0 K without vibrations)", "heat_capacity_at_constant_pressure_at_300_K_by_a_learned_potential_in_J/(K·mol_of_atoms)": 26.2, "thermal_expansion_along_a_at_300_K_by_a_learned_potential_in_10⁻⁶/K": 43.3, "thermal_expansion_along_b_at_300_K_by_a_learned_potential_in_10⁻⁶/K": 43.3, "thermal_expansion_along_c_at_300_K_by_a_learned_potential_in_10⁻⁶/K": 43.3}, "notes_on_the_results": {"notes": ["At 300 K the mean linear coefficient is 43.3 × 10⁻⁶/K. The mean coefficient is 36.9 at 100 K, 42.2 at 200 K and 43.7 at 400 K. By 500 K its mean length has changed by over 1.7%, beyond which this first-order theory isn't trusted. At face value, and if the crystal stays solid, it gives an average of 44.0 from 300 to 1000 K, which isn't counted as a result. The modes and the stiffness are kept as at 0 K, so a real crystal's coefficient usually rises further when hot.", "At 300 K the coefficient is the mean Grüneisen parameter, 1.88, times the heat capacity, 1.40 J/(K cm³), over three times the bulk modulus, 20.3 GPa by Reuss's bound, all at the volume that zero-point motion gives at 0 K. The first two multiply to the thermal pressure coefficient, by which the pressure rises at fixed volume: 2.63 MPa/K.", "The lower half of the modes, at 53 cm⁻¹ on average and with 96% of their kinetic energy on Cs, have a Grüneisen parameter of 1.41, and add 16.5 × 10⁻⁶/K to the mean coefficient. For the upper half (135 cm⁻¹, 96% on F) those are 2.36 and 26.8.", "Zero-point motion changes the static crystal's volume by +0.93%, and warming to 300 K by a further +3.18%. That takes the bulk modulus from the static crystal's 21.1 GPa to 17.4. The heat capacity at 300 K is 24.4 J/(K·mol of atoms) at constant volume, and 26.2 at constant pressure."]}, "run_times": {"this_calculation": ["The learned potential PET-OMat, relaxation (2 atoms): 13 s on 4 vCPUs (AMD EPYC).", "The learned potential PET-OMat, relaxation, and quasi-harmonic phonons in supercells (2-atom unit cell): 34 s on 4 vCPUs (AMD EPYC).", "Together these used 3.1 vCPU-minutes."]}}